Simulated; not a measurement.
{"formula": "ThReB4", "space_group": "Cmmm", "property": "Bader charges", "method": {"name": "r²SCAN, with Bader's analysis of the density", "program": "our DFT code", "known_error": "In our tests on over 100 crystals, our DFT code's and VASP's mean charges of an element differed by 0.01 e in the median, and by about 0.3 e at most, in perchlorates, where our DFT code's match a calculation with all the electrons."}, "notes": ["Sites are numbered by element in the order of the structure's list, and are given only where an element's atoms differ by 0.05 e or more.", "A Bader charge is not an oxidation state: in a salt it's usually smaller, and in an alloy it also counts how the atoms share the space.", "Our own script averages the atoms' charges, and gives any maximum of the density on a bond between two like atoms of a non-metal or metalloid to those atoms.", "Electrons between the atoms, as in an electride, count as an atom's unless the density has a maximum there.", "The values leave out spin–orbit coupling."], "values": {"mean_charges_e": {"Th": 1.92, "Re": 0.25, "B": -0.54}, "charges_of_unlike_sites_e": {"B1": -0.61, "B2": -0.49, "B3": -0.53}, "mean_basin_volumes_Å3": {"Th": 17.9, "Re": 14.9, "B": 8.5}}, "structure": {"cell": {"a": 7.479, "b": 9.57, "c": 3.739}, "sites": [["Th", "4i", 0, 0.1985, 0], ["Re", "4g", 0.3182, 0, 0], ["B", "4h", 0.1307, 0, 0.5], ["B", "4j", 0, 0.411, 0.5], ["B", "8q", 0.2186, 0.345, 0.5]], "relaxed_in": "r²SCAN", "starting_structure": "a calculated one from the Materials Project"}, "ground_state": {"method": "r²SCAN", "program": "our DFT code", "energy_above_hull_meV_per_atom": 0, "magnetic_order": "none"}, "run_times": {"this_property": ["Our DFT code, r²SCAN single point with Bader charges (12 atoms, 704 k-points): 11 s on 16 vCPUs (AMD EPYC)."]}}